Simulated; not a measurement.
{"formula": "Hg3BeTe4", "space_group": "I-42m", "property": "Seebeck coefficient against doping and temperature", "of": {"carriers": "holes"}, "method": {"name": "Boltzmann equation at a constant relaxation time, on HSE06's bands with spin–orbit coupling, as our own script fitted them to its levels and r²SCAN's", "program": "The DFT code and BoltzTraP2 26.3.1", "known_error": "In our tests on 16 doped crystals with gaps under 1 eV in r²SCAN, it missed 66 measured coefficients by 20 μV/K in the median, and nine in ten by under 70."}, "notes": ["BoltzTraP2 interpolated the bands from 111 k-points that symmetry leaves distinct, and misses further points near the edges by about 1 meV.", "The undoped values hang on the gap, and the coefficient above all on the assumption that electrons and holes have the same relaxation time. At 300 and 600 K they hold only for a perfect crystal, since a real one's defects can outnumber so few carriers. At 300 K the coefficient can be tens of μV/K off, since the sums count no state over 18 kT from the Fermi level.", "Each mass is that of one parabolic band with as many holes and the same conductivity or Seebeck coefficient. Those are of the holes alone, and count the undoped crystal's own among them.", "The values without an axis are for grains of all orientations side by side.", "While one sign of carrier conducts, the coefficient depends on how the relaxation time changes with energy, and not on its length. The second set of values has scattering in proportion to the density of states, which in doped crystals missed measurements by more, nearly always falling short, and sometimes had the wrong sign.", "The highest power factor is sought among the dopings of 10¹⁷ to 10²¹ per cm³ that give the coefficient the carriers' own sign, and leave the Fermi level within 0.5 eV of the gap.", "Doping only moves the Fermi level in the static crystal's bands, which is crude at 10²¹ per cm³. Phonon drag and polarons are left out, and whether the crystal can be so doped or so heated isn't calculated.", "The remaining notes are on the crystal's structure and ground state.", "The ground state's two gaps alone don't show whether spin–orbit coupling has inverted the bands.", "With spin–orbit coupling a gap in r²SCAN+rVV10 is usually too narrow, unless the bands are inverted, so it needn't be nearer the real one than the gap without."], "caution": "Some of these results are doubtful; see the notes after them.", "structure": {"cell": {"a": 6.3, "c": 12.514}, "sites": [["Hg", "2a", 0, 0, 0], ["Hg", "4d", 0, 0.5, 0.25], ["Be", "2b", 0, 0, 0.5], ["Te", "8i", 0.2239, 0.2239, 0.3861]], "relaxed_in": "r²SCAN+rVV10", "starting_structure": "a calculated one from the Alexandria database"}, "values": {"net_doping_per_cm3": [1e+18, 1e+19, 1e+20, 1e+21], "seebeck_coefficient_microvolt_per_K": {"300 K": [387, 221, 93, 25], "600 K": [522, 331, 159, 50], "900 K": [323, 390, 208, 75]}, "seebeck_coefficient_with_scattering_by_density_of_states_microvolt_per_K": {"300 K": [240, 94, 53, 2], "600 K": [362, 216, 96, 9], "900 K": [-347, 221, 134, 18]}, "seebeck_coefficient_by_axis_microvolt_per_K": {"a": {"300 K": [374, 214, 93, 24], "600 K": [518, 329, 160, 49], "900 K": [305, 388, 208, 72]}, "c": {"300 K": [416, 235, 92, 26], "600 K": [529, 336, 159, 53], "900 K": [359, 392, 208, 80]}}, "conductivity_over_relaxation_time_1e18_per_ohm_m_s": {"300 K": [0.072, 0.64, 5.7, 43], "600 K": [0.06, 0.59, 5.5, 43], "900 K": [0.075, 0.55, 5.2, 41]}, "conductivity_over_relaxation_time_by_axis_1e18_per_ohm_m_s": {"a": {"300 K": [0.075, 0.64, 5.5, 43], "600 K": [0.059, 0.57, 5.4, 42], "900 K": [0.075, 0.53, 5.1, 40]}, "c": {"300 K": [0.066, 0.64, 6.1, 45], "600 K": [0.061, 0.61, 5.8, 44], "900 K": [0.076, 0.57, 5.5, 43]}}, "undoped_seebeck_coefficient_microvolt_per_K": {"300 K": -752, "600 K": -376, "900 K": -246}, "undoped_seebeck_coefficient_with_scattering_by_density_of_states_microvolt_per_K": {"300 K": -1003, "600 K": -507, "900 K": -335}, "undoped_seebeck_coefficient_by_axis_microvolt_per_K": {"a": {"300 K": -754, "600 K": -389, "900 K": -259}, "c": {"300 K": -747, "600 K": -344, "900 K": -217}}, "undoped_conductivity_over_relaxation_time_1e18_per_ohm_m_s": {"300 K": 5.9e-06, "600 K": 0.0067, "900 K": 0.087}, "undoped_conductivity_over_relaxation_time_by_axis_1e18_per_ohm_m_s": {"a": {"300 K": 6.3e-06, "600 K": 0.007, "900 K": 0.092}, "c": {"300 K": 5.1e-06, "600 K": 0.006, "900 K": 0.079}}, "undoped_carriers_of_each_sign_per_cm3": {"300 K": 12000000000000.0, "600 K": 1.6e+16, "900 K": 2.4e+17}, "fermi_level_below_the_valence_band_top_eV": {"300 K": [-0.04, 0.03, 0.14, 0.47], "600 K": [-0.16, -0.04, 0.12, 0.46], "900 K": [-0.3, -0.13, 0.08, 0.44]}, "conductivity_mass_in_electron_masses": {"300 K": [0.39, 0.44, 0.49, 0.65], "600 K": [0.47, 0.48, 0.51, 0.66], "900 K": [0.51, 0.52, 0.54, 0.69]}, "seebeck_mass_in_electron_masses": {"300 K": [0.44, 0.53, 0.71, 0.82], "600 K": [0.63, 0.65, 0.72, 0.85], "900 K": [0.7, 0.71, 0.74, 0.86]}, "highest_power_factor_over_relaxation_time_1e10_W_per_m_K2_s": {"300 K": 5.0, "600 K": 14, "900 K": 26}, "doping_at_that_power_factor_per_cm3": {"300 K": 7e+19, "600 K": 2e+20, "900 K": 3e+20}, "seebeck_coefficient_at_that_power_factor_microvolt_per_K": {"300 K": 110, "600 K": 128, "900 K": 133}, "gap_of_these_bands_eV": 0.6}, "ground_state": {"method": "r²SCAN+rVV10", "program": "dft", "energy_above_hull_meV_per_atom": 14, "magnetic_order": "none"}, "notes_on_the_results": {"notes": ["The bands are r²SCAN's, corrected by a fit to HSE06's own levels at 35 k-points. Near the edges the fit misses a point that is left out of it by about 4 meV, on average.", "The bands have a gap of 0.60 eV, against a gap of 0.22 eV in r²SCAN with spin–orbit coupling. HSE06 was made self-consistent on a thin k-mesh, which can widen a narrow gap by about 0.05 eV.", "Within 0.3 eV of their top, the valence bands have maxima at Γ (one valley) and at Γ (one valley, 0.07 eV lower).", "The undoped crystal's own electrons and holes change the coefficient by 10 μV/K or more up to 10¹⁸ per cm³ at 900 K, and the second set's often at heavier doping and lower temperature too. Those values hang on the gap, and on giving electrons and holes the same relaxation time.", "The remaining notes are on the crystal's structure and ground state.", "In r²SCAN+rVV10, a gap as narrow as this crystal's is often half the real one, or less."]}, "run_times": {"this_property": ["r²SCAN single point, 2 runs (8 atoms): 12 s (147 k-points) and 16 s (36 k-points) on 4 vCPUs.", "r²SCAN single point with band energies, 2 runs (8 atoms, 5×5×5 k-mesh): 13 s (bands at 3 k-points) and 28 s (bands at 61 k-points) on 4 vCPUs (AMD EPYC).", "r²SCAN+SOC single point with band energies, 4 runs (8 atoms, 75 k-points): from 18 s (bands at 20 k-points) to 51 s (bands at 60 k-points) on 16 vCPUs (AMD EPYC), summing to 1.9 min.", "r²SCAN+SOC single point with band energies (8 atoms, 75 k-points, bands at 5 k-points): 34 s on 4 vCPUs (AMD EPYC).", "Gaussian-process model of a hybrid's correction to the bands, 3 runs: 1 to 2 s each on 4 vCPUs (AMD EPYC), summing to 5 s.", "HSE06+SOC single point with band energies, 2 runs (8 atoms, 16 k-points, light settings): 4.0 min (bands at 12 k-points) and 5.3 min (bands at 18 k-points) on 16 vCPUs (AMD EPYC).", "BoltzTraP2, band interpolation and Boltzmann transport (8 atoms, 10 bands, 111 irreducible k-points): 9 s on 4 vCPUs (AMD EPYC).", "BoltzTraP2, band interpolation and search for valleys (8 atoms, 10 bands, 111 irreducible k-points): 8 s on 4 vCPUs (AMD EPYC).", "Together these used 3.1 vCPU-hours."]}}